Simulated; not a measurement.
{"material": "amorphous SiO₂/largely crystalline HfO₂ with an oxide layer of 50% Li and 50% U", "family": "dipole layers between amorphous silica and largely crystalline hafnia", "design": {"dopant": "Li", "codopant": "U", "share": 50}, "added_cations_1e14_per_cm2": {"Li": 3.63, "U": 3.63}, "method": "Learned potentials made this structure. NEP89 quenched the two films, and PET-MAD relaxed them, and then, with every mass set to 25 u, melted the middle of the stack at 5000 K, held it at 3200 K for 4.5 ps, cooled it to 1400 K in 9 ps and then to 100 K, and relaxed it. r²SCAN at 500 eV (PAW, Γ point, dipole correction) then relaxed it for up to 12 steps, towards 0.12 eV/Å. Atoms tagged 0 stayed where the potentials put them, and those tagged 2 moved as one body. The undoped stacks' and crystalline oxides' values were calculated beforehand in the DFT code, with the same PAW files. A threshold shift is the vacuum step of a blank, which is the same stack with a layer of HfO₂, less this stack's.", "check_against_measurements": "This method missed its check: for six elements, differences between mean shifts were 0.32 V off, where 0.25 was allowed and predicting no change gives 0.44. That supports a large change's direction, and not its size. The other quantities are unchecked. No measured shift was compared for Li. No measured shift was compared for U.", "limits": "There is no silicon channel, gate metal or fixed charge, and the layer was put at the interface by hand. The potentials have no explicit long-range electrostatics. PET-MAD's energies favour large dipoles more than r²SCAN's do, so it probably exaggerates differences between layers. The slab's free faces can set its gap. The melt's height is fixed by an assumed volume for each oxide, which the added thickness mostly repeats.", "note": "This is one small glass. Its step scatters from glass to glass by 0.6 to 1.2 V, depending on the layer, so only the mean of many is a prediction. A state's shares are as the DFT code divides it among the atoms, and another division would give other shares.", "zero_of_the_shifts": "The blank only adds HfO₂ to HfO₂, which should shift nothing, yet its vacuum step lies 0.26 ± 0.05 V from that of the stack with no layer, for an unknown cause. So the zero of these shifts is unsure by about that much, and those from the blank were mostly more negative than the measured ones.", "threshold_shift_of_all_cells_V": {"mean": -0.603, "standard_error": 0.077, "cells": 122, "mean_from_the_stack_with_no_layer": -0.338}, "r2SCAN": {"vacuum_step_hafnia_less_silica_eV": -0.768, "slab_gap_eV": 0.715, "highest_filled_state_shares": {"Si": 0.0, "O": 0.95, "Hf": 0.05, "Li": 0.0, "U": 0.0}, "lowest_empty_state_shares": {"Si": 0.0, "O": 0.09, "Hf": 0.0, "Li": 0.0, "U": 0.91}, "threshold_shift_V": -0.838, "largest_force_left_eV_per_angstrom": 0.105, "dopants": {"Li": {"effective_coordination_number": 2.64, "oxygen_bond_angstrom": 1.907, "share_of_its_oxygens_on_Si": 0.6, "share_of_its_oxygens_on_Hf": 0.5}, "U": {"effective_coordination_number": 4.88, "oxygen_bond_angstrom": 2.036, "share_of_its_oxygens_on_Si": 0.53, "share_of_its_oxygens_on_Hf": 0.42}}, "Si_O_Si_bridges": 39, "oxygens_on_one_Si": 18, "O_O_bonds": 0}, "structure_from_the_learned_potentials": {"cell_angstrom": [10.5, 10.5, 29.0], "elements": "Si Si O O Si O O Si O Si Si Si O O O O Si Si O O O O Si O O O O O Si O Si O O O O O Si O Si O Si O O O O O O O O O Si O Si Si Si Si O Si O O O O O Si Si O O O O O O Si O Hf O Hf O O O O O O O O O Hf O Hf Hf O O O O O O Hf Hf O Hf Hf O O O O O O Hf Hf O Hf Hf Hf O O Hf O Hf O O Hf O Hf O O Hf Hf O Hf O O O O O O Hf O O O O Hf O Hf O O O O O Li O O U O Li Li U O U O O O O O Li U O O", "tags": "0110000100011010001011010101101001010110101110000001011100011110110101012221211111212112122112121111211222211121222122222222121122211122112211111111111111111111111111", "positions_angstrom": [[4.136, 7.156, 6.339], [3.441, 0.901, 13.291], [7.217, 1.987, 14.114], [8.192, 3.64, 8.657], [0.783, 10.255, 5.991], [3.46, 0.611, 9.023], [5.888, 6.121, 8.558], [4.161, 6.328, 11.682], [10.328, 5.417, 7.936], [1.398, 2.364, 6.484], [1.23, 7.497, 5.91], [2.126, 6.807, 16.166], [0.61, 0.433, 16.177], [1.045, 3.868, 6.06], [2.641, 2.866, 10.107], [9.166, 0.664, 8.856], [3.33, 0.616, 7.416], [4.938, 7.411, 8.954], [4.152, 4.839, 11.051], [4.761, 0.127, 6.876], [7.742, 2.157, 11.013], [10.296, 5.644, 18.063], [5.347, 4.935, 7.536], [3.087, 0.79, 11.732], [4.253, 4.158, 8.445], [5.324, 6.444, 12.819], [7.31, 9.97, 7.092], [1.213, 6.298, 9.946], [9.355, 8.217, 10.96], [4.71, 5.647, 6.22], [9.356, 4.737, 12.708], [0.608, 2.029, 7.866], [0.932, 1.259, 5.356], [1.108, 0.672, 10.065], [3.703, 7.352, 7.898], [2.632, 6.636, 12.171], [5.804, 9.42, 7.16], [5.216, 2.571, 10.354], [5.723, 2.003, 14.806], [8.168, 1.87, 6.71], [0.0, 1.504, 9.26], [9.794, 10.191, 6.587], [4.744, 1.898, 13.462], [3.788, 9.948, 13.882], [2.258, 1.53, 14.249], [0.265, 6.257, 5.467], [1.03, 7.616, 7.54], [5.348, 8.243, 6.092], [2.071, 10.156, 7.009], [5.714, 8.797, 8.664], [7.937, 3.423, 7.084], [10.107, 2.764, 10.173], [8.584, 0.428, 7.334], [2.613, 1.249, 10.264], [4.103, 3.616, 9.975], [1.134, 6.499, 11.575], [6.418, 3.913, 6.907], [10.377, 4.962, 6.374], [2.784, 7.264, 5.482], [4.494, 7.39, 10.488], [0.217, 7.828, 11.784], [0.321, 5.326, 12.359], [8.33, 5.752, 13.589], [0.256, 6.779, 8.704], [2.02, 1.258, 15.858], [8.587, 4.57, 11.262], [2.973, 2.084, 6.786], [9.575, 7.671, 9.411], [0.846, 8.879, 5.14], [3.131, 0.205, 16.394], [8.918, 4.305, 6.129], [8.58, 3.305, 10.232], [3.56, 0.385, 23.796], [10.18, 7.382, 22.333], [6.046, 2.133, 22.032], [5.895, 7.185, 17.993], [6.044, 5.632, 22.04], [4.784, 7.356, 20.024], [6.202, 8.95, 13.673], [4.866, 2.264, 18.212], [4.604, 3.984, 20.298], [8.806, 8.922, 13.87], [0.795, 9.131, 22.04], [7.254, 3.288, 18.984], [0.792, 5.634, 22.046], [0.74, 7.466, 18.691], [8.756, 7.246, 15.791], [2.267, 2.134, 23.424], [8.941, 5.375, 16.614], [8.809, 3.882, 23.801], [8.769, 2.138, 21.837], [9.725, 1.913, 17.984], [4.814, 5.427, 18.086], [3.522, 2.14, 21.84], [6.045, 7.831, 15.998], [10.18, 3.883, 22.33], [8.586, 2.143, 19.719], [10.032, 0.312, 20.173], [0.619, 3.554, 18.22], [6.019, 3.817, 17.533], [6.045, 9.132, 22.037], [3.318, 7.8, 15.62], [10.117, 3.536, 20.018], [3.521, 9.131, 21.844], [3.558, 3.882, 23.799], [8.767, 5.632, 21.844], [2.266, 5.632, 23.429], [0.532, 0.359, 18.426], [2.201, 7.267, 20.099], [8.549, 9.183, 19.791], [2.266, 9.131, 23.428], [9.051, 2.392, 15.345], [8.809, 0.385, 23.791], [8.807, 7.383, 23.803], [7.515, 9.131, 23.425], [9.987, 7.664, 20.206], [10.183, 0.383, 22.324], [6.367, 3.881, 23.85], [3.517, 5.632, 21.843], [7.517, 2.134, 23.421], [3.557, 7.382, 23.798], [4.933, 0.383, 22.326], [6.37, 0.385, 23.85], [1.117, 3.881, 23.856], [3.466, 5.653, 19.647], [7.515, 5.631, 23.428], [9.75, 9.14, 18.009], [3.584, 2.338, 19.672], [1.12, 0.384, 23.851], [1.117, 7.385, 23.86], [6.367, 7.383, 23.853], [7.756, 3.57, 16.243], [5.243, 3.252, 15.669], [7.498, 0.388, 19.556], [4.929, 3.882, 22.325], [8.769, 9.129, 21.842], [9.611, 0.954, 13.518], [2.313, 4.106, 19.17], [0.795, 2.134, 22.037], [4.93, 7.38, 22.327], [0.8, 7.862, 16.33], [3.529, 8.978, 19.713], [7.288, 7.96, 19.045], [7.202, 5.676, 17.475], [10.202, 3.794, 16.293], [9.46, 3.503, 13.711], [2.43, 6.558, 17.765], [6.257, 1.15, 10.131], [9.191, 9.812, 11.117], [4.34, 0.349, 20.134], [7.144, 7.389, 13.585], [1.965, 2.652, 16.63], [2.575, 3.947, 15.368], [5.791, 0.643, 18.804], [9.624, 9.121, 15.782], [5.696, 0.592, 15.665], [4.577, 9.358, 15.748], [8.547, 0.21, 15.89], [8.01, 7.58, 11.638], [6.556, 0.048, 11.727], [1.76, 1.689, 19.08], [4.688, 8.967, 17.94], [5.974, 2.745, 11.99], [8.126, 0.438, 12.549], [1.827, 9.322, 18.686], [1.846, 5.56, 15.297]]}, "structure_after_r2SCAN": {"cell_angstrom": [10.5, 10.5, 29.0], "elements": "Si Si O O Si O O Si O Si Si Si O O O O Si Si O O O O Si O O O O O Si O Si O O O O O Si O Si O Si O O O O O O O O O Si O Si Si Si Si O Si O O O O O Si Si O O O O O O Si O Hf O Hf O O O O O O O O O Hf O Hf Hf O O O O O O Hf Hf O Hf Hf O O O O O O Hf Hf O Hf Hf Hf O O Hf O Hf O O Hf O Hf O O Hf Hf O Hf O O O O O O Hf O O O O Hf O Hf O O O O O Li O O U O Li Li U O U O O O O O Li U O O", "tags": "0110000100011010001011010101101001010110101110000001011100011110110101012221211111212112122112121111211222211121222122222222121122211122112211111111111111111111111111", "positions_angstrom": [[4.136, 7.156, 6.339], [3.501, 0.884, 13.077], [7.256, 1.871, 13.976], [8.192, 3.64, 8.657], [0.783, 10.255, 5.991], [3.46, 0.611, 9.023], [5.888, 6.121, 8.558], [4.133, 6.32, 11.664], [10.328, 5.417, 7.936], [1.398, 2.364, 6.484], [1.23, 7.497, 5.91], [2.195, 6.682, 15.759], [0.542, 0.553, 15.768], [1.045, 3.868, 6.06], [2.612, 2.882, 10.079], [9.166, 0.664, 8.856], [3.33, 0.616, 7.416], [4.938, 7.411, 8.954], [4.124, 4.828, 11.055], [4.761, 0.127, 6.876], [7.725, 2.13, 10.944], [10.285, 5.632, 17.575], [5.347, 4.935, 7.536], [3.126, 0.713, 11.564], [4.253, 4.158, 8.445], [5.318, 6.426, 12.796], [7.31, 9.97, 7.092], [1.23, 6.307, 9.934], [9.298, 8.079, 10.951], [4.71, 5.647, 6.22], [9.38, 4.625, 12.69], [0.608, 2.029, 7.866], [0.932, 1.259, 5.356], [1.069, 0.677, 10.049], [3.703, 7.352, 7.898], [2.615, 6.648, 12.158], [5.804, 9.42, 7.16], [5.206, 2.585, 10.32], [5.749, 1.948, 14.606], [8.168, 1.87, 6.71], [-0.024, 1.528, 9.249], [9.794, 10.191, 6.587], [4.833, 1.813, 13.236], [3.779, 9.896, 13.627], [2.324, 1.564, 13.968], [0.265, 6.257, 5.467], [1.03, 7.616, 7.54], [5.348, 8.243, 6.092], [2.071, 10.156, 7.009], [5.714, 8.797, 8.664], [7.937, 3.423, 7.084], [10.102, 2.79, 10.167], [8.584, 0.428, 7.334], [2.568, 1.268, 10.19], [4.082, 3.62, 9.963], [1.123, 6.448, 11.562], [6.418, 3.913, 6.907], [10.377, 4.962, 6.374], [2.784, 7.264, 5.482], [4.492, 7.384, 10.487], [0.158, 7.742, 11.798], [0.331, 5.239, 12.301], [8.505, 5.583, 13.782], [0.256, 6.779, 8.704], [2.021, 1.288, 15.548], [8.525, 4.56, 11.277], [2.973, 2.084, 6.786], [9.521, 7.572, 9.406], [0.846, 8.879, 5.14], [3.044, 0.142, 16.088], [8.918, 4.305, 6.129], [8.57, 3.311, 10.224], [3.527, 0.338, 23.375], [10.147, 7.335, 21.912], [6.013, 2.086, 21.612], [5.912, 7.086, 17.641], [6.01, 5.585, 21.619], [4.756, 7.31, 19.584], [6.19, 8.954, 13.515], [4.879, 2.2, 17.816], [4.585, 3.938, 19.87], [8.708, 8.808, 13.597], [0.762, 9.084, 21.62], [7.218, 3.295, 18.745], [0.759, 5.586, 21.625], [0.719, 7.412, 18.298], [8.628, 7.372, 15.604], [2.234, 2.086, 23.004], [8.898, 5.292, 16.093], [8.775, 3.834, 23.38], [8.736, 2.091, 21.416], [9.694, 1.885, 17.54], [4.803, 5.366, 17.692], [3.489, 2.093, 21.42], [5.985, 7.652, 15.614], [10.146, 3.835, 21.909], [8.561, 2.094, 19.324], [10.009, 0.268, 19.755], [0.584, 3.592, 17.839], [6.048, 3.774, 17.25], [6.012, 9.084, 21.616], [3.293, 7.782, 15.199], [10.084, 3.503, 19.589], [3.487, 9.083, 21.423], [3.525, 3.835, 23.378], [8.733, 5.584, 21.424], [2.233, 5.584, 23.008], [0.54, 0.352, 18.07], [2.17, 7.227, 19.707], [8.538, 9.138, 19.377], [2.232, 9.084, 23.007], [9.144, 2.216, 15.187], [8.775, 0.338, 23.37], [8.774, 7.335, 23.382], [7.482, 9.084, 23.004], [9.963, 7.613, 19.783], [10.15, 0.336, 21.903], [6.334, 3.834, 23.43], [3.484, 5.584, 21.422], [7.484, 2.086, 23.0], [3.524, 7.334, 23.377], [4.9, 0.336, 21.906], [6.336, 0.337, 23.43], [1.084, 3.834, 23.436], [3.444, 5.6, 19.26], [7.482, 5.584, 23.007], [9.807, 9.061, 17.594], [3.578, 2.283, 19.267], [1.087, 0.336, 23.43], [1.084, 7.337, 23.44], [6.334, 7.336, 23.432], [7.794, 3.438, 16.015], [5.222, 3.256, 15.349], [7.501, 0.338, 19.056], [4.896, 3.835, 21.904], [8.736, 9.081, 21.422], [9.599, 0.724, 13.396], [2.297, 4.078, 18.754], [0.762, 2.087, 21.616], [4.896, 7.333, 21.906], [0.8, 7.7, 15.784], [3.487, 8.928, 19.324], [7.283, 7.883, 18.69], [7.207, 5.622, 17.052], [10.241, 3.77, 15.884], [9.482, 3.242, 13.461], [2.448, 6.553, 17.367], [6.2, 1.147, 10.043], [9.085, 9.666, 11.017], [4.321, 0.288, 19.702], [7.108, 7.332, 13.576], [2.032, 2.647, 16.359], [3.107, 3.871, 15.254], [5.764, 0.554, 18.352], [9.727, 9.07, 15.416], [5.66, 0.566, 15.498], [4.542, 9.314, 15.448], [8.502, -0.012, 15.694], [7.973, 7.368, 11.645], [6.532, -0.018, 11.524], [1.738, 1.642, 18.764], [4.705, 8.911, 17.527], [6.053, 2.828, 11.876], [8.068, 0.361, 12.402], [1.812, 9.281, 18.262], [2.136, 5.373, 14.941]]}, "run_times": ["melt and quench of 2 cells with the learned potential PET-MAD, 64 runs (166 atoms): 2,204 to 5,526 s each on 4 vCPUs (AMD EPYC, Intel Xeon).", "r²SCAN relaxation, 127 runs (166 atoms): 460 to 5,782 s each on 16 vCPUs (AMD EPYC, Intel Xeon).", "HSE06 single point, 4 runs (166 atoms): 668 to 1,312 s each on 16 vCPUs (AMD EPYC, Intel Xeon)."]}